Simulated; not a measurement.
{"formula": "CuGaS2", "space_group": "I-42d", "property": "doping limits", "method": {"name": "r²SCAN supercells of the charged native defects, at one k-point, corrected for their size, and set against HSE06's band edges", "program": "VASP 6.6.1, with our DFT code for the band edges and the permittivity, and pydefect 0.10.1 for the correction", "known_error": "Where two crystals' limits differed by 0.75 eV or more, the one with the lower value had reached the higher measured carrier density in 26 of 26 p-type pairs, mostly against three oxides, and 36 of 47 n-type ones, and in wide gaps the limits can be too hopeful by 0.7 eV or more."}, "notes": ["The limits are from vacancies of Cu, Ga and S; interstitial Cu, Ga and S; the antisites S on Cu, S on Ga, Cu on S, Ga on S, Ga on Cu and Cu on Ga. Net charges are in brackets, with any spin. With its electrons paired, each is taken at its usual charges, or, if it has none, at growing charges of both signs, up to one that is too great for it, and beyond 4 only as far as its ions' full charges lead. Unpaired electrons are tried where one of those states has a level for them. A listed state needn't be the defect's stable one anywhere in the gap, and at a high charge may include carriers that the host traps beside it. The supercell has 48 atoms, and its images lie 9.9 Å apart. There, at one mean-value k-point, away from Γ, VASP relaxed 56 defect structures with PBEsol, and then, with r²SCAN, each defect's best at each charge that it held. A relaxation stops, often at its first step in the second functional, once it is predicted to gain under 4 meV more in the first or 8 meV in the second, and that gain is counted. One that runs out of steps may have up to 50 meV left. The size correction (after Kumagai and Oba) uses a static permittivity of 9.5 to 10.2 by axis.", "A limit is the Fermi level at which the first of these native defects costs nothing, and says nothing of whether a dopant dissolves or is shallow.", "The remaining notes are on the crystal's structure and ground state.", "r²SCAN puts Cu's and Ag's filled d levels too high, so such a compound's gap is typically 0.6 to 1.1 eV too narrow, and can close."], "structure": {"cell": {"a": 5.319, "c": 10.511}, "sites": [["Cu", "4a", 0, 0, 0], ["Ga", "4b", 0, 0, 0.5], ["S", "8d", 0.25, 0.25, 0.125]], "relaxed_in": "r²SCAN", "starting_structure": "a measured one from the Crystallography Open Database"}, "values": {"host_band_gap_eV": 2.15, "p_type_limit_above_valence_band_eV": -0.31, "n_type_limit_below_conduction_band_eV": 0.72, "growth_for_these_limits": "the best for each doping"}, "ground_state": {"method": "r²SCAN", "program": "our DFT code", "energy_above_hull_meV_per_atom": 0, "magnetic_order": "none"}, "notes_on_the_results": {"notes": ["Aligned by the mean electrostatic potential, HSE06's valence-band top lies 0.71 eV below r²SCAN's, and its conduction-band bottom 0.18 eV above r²SCAN's, whose gap is 1.25 eV with the supercell's settings. The chemical potentials are bounded by the crystal's competing phases, calculated in our DFT code with r²SCAN at 0 K. Any lower form of its own formula is ignored.", "p-type limit: −0.31 eV, counted from the valence-band top into the gap, and so inside the band. Only with the Fermi level there would Ga on Cu (2+) cost nothing. This is in the growth that favours p-type doping most, with chemical potentials, counted from the elements at 0 K, of −0.66 eV for Cu, −2.19 eV for Ga and 0.00 eV for S, in equilibrium with elemental S and solid Cu₂GaS₃ from Alexandria. The limit depends on how stable solid Cu₂GaS₃ really is, for which only a predicted structure was used.", "In that growth, with the Fermi level at the valence-band top, the formation energies, in the order in which the donors would pin it, are 0.63 eV for Ga on Cu (2+), 3.84 eV for interstitial Ga (3+), 1.37 eV for interstitial Cu (+), 3.81 eV for interstitial Ga (2+, spin 1/2), 1.92 eV for S on Ga (+), 5.82 eV for Ga on S (3+), 2.16 eV for Ga on Cu (+, spin 1/2), 2.17 eV for S on Cu (+), 4.93 eV for Ga on S (2+, spin 1/2), 3.17 eV for Cu on S (+), 4.14 eV for interstitial Ga (+) and 4.45 eV for Ga on S (+). Where a defect costs more at a greater charge, by these energies it never takes that charge with the Fermi level in the gap. Ga on Cu (2+) has 4 S at 2.29 Å, where Cu had 4 S at 2.29 Å.", "n-type limit: 0.72 eV, counted from the conduction-band bottom into the gap. With the Fermi level there, the Cu vacancy (−) and Cu on Ga (−, spin 1/2) cost nothing. This is in the growth that favours n-type doping most, with chemical potentials, counted from the elements at 0 K, of 0.00 eV for Cu, −1.07 eV for Ga and −0.89 eV for S, in equilibrium with elemental Cu.", "In that growth, with the Fermi level at the conduction-band bottom, the formation energies, in the order in which the acceptors would pin it, are −0.72 eV for the Cu vacancy (−), −0.72 eV for Cu on Ga (−, spin 1/2), −1.39 eV for Cu on Ga (2−), −0.52 eV for the Ga vacancy (3−), −0.05 eV for the Ga vacancy (2−, spin 1/2), 1.35 eV for the S vacancy (2−), 2.69 eV for Cu on S (3−), 3.70 eV for Cu on S (4−, spin 1/2), 4.03 eV for Ga on S (3−), 1.49 eV for the S vacancy (−, spin 1/2), 3.10 eV for Cu on S (2−, spin 1/2), 3.12 eV for Ga on S (2−, spin 1/2), 3.43 eV for interstitial S (2−), 2.27 eV for Cu on S (−), 2.87 eV for Ga on S (−) and 3.88 eV for interstitial S (−, spin 1/2). Where a defect costs more at a greater charge, by these energies it never takes that charge with the Fermi level in the gap. Around the Cu vacancy (−), its 4 nearest S (at first 2.29 Å away) move about 0.05 Å inwards.", "The S vacancy (2+), the S vacancy (+), S on Cu (3+), S on Cu (2+), S on Ga (3+), S on Ga (2+), Cu on S (3+), Cu on S (2+), Ga on S (5+) and Ga on S (4+) are left out, since each doesn't hold that charge here, and takes electrons from the valence band or from distant atoms. Whether a defect holds a charge was tested only in PBEsol or r²SCAN, so a state that is left out might be held with the Fermi level between r²SCAN's band edge and HSE06's. The p-type limit lies beyond r²SCAN's own band edge, so such a state could pin the Fermi level sooner. A hole or an electron in a wide orbital that is made of a band's own states is taken to move with that band's edge from r²SCAN to HSE06. The formation energies above include that change, which is 1.42 eV for Ga on S (3+), 0.71 eV for Ga on S (2+, spin 1/2) and 0.18 eV for Cu on S (2−, spin 1/2)."]}, "run_times": {"this_property": ["Our DFT code, r²SCAN single point (8 atoms, 75 k-points): 6 s on 4 vCPUs (AMD EPYC).", "Our DFT code, HSE06 single point (8 atoms, 5×5×5 k-mesh): 29 s on 16 vCPUs (AMD EPYC).", "Our DFT code, r²SCAN single point with band energies (8 atoms, 147 k-points, bands at 4 k-points): 5 s on 4 vCPUs (AMD EPYC).", "Our DFT code, r²SCAN DFPT Γ-point phonons, permittivity and Born charges with their ground state (8 atoms, 147 k-points, 147-point k-mesh for the density and further k-points of its own for the field's response): 31 s on 16 vCPUs (AMD EPYC).", "pydefect, finite-size charge corrections, 85 runs: 2 to 4 s each on 4 vCPUs, summing to 3.2 min.", "Its runs, timed or not, include those on the perfect crystal, and any on an element, but not those behind its hull of competing phases."]}}